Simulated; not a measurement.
{"formula": "Cs2CuNbS4", "space_group": "Fddd", "property": "Bader charges", "method": {"name": "r²SCAN+rVV10, with Bader's analysis of the density", "program": "our DFT code", "known_error": "In our tests on over 100 crystals, our DFT code's and VASP's mean charges of an element differed by 0.01 e in the median, and by about 0.3 e at most, in perchlorates, where our DFT code's match a calculation with all the electrons."}, "notes": ["A Bader charge is not an oxidation state: in a salt it's usually smaller, and in an alloy it also counts how the atoms share the space.", "Our own script averages the atoms' charges, and gives any maximum of the density on a bond between two like atoms of a non-metal or metalloid to those atoms.", "The remaining notes are on the crystal's structure and ground state.", "r²SCAN+rVV10 puts Cu's and Ag's filled d levels too high, so such a compound's gap is typically 0.6 to 1.1 eV too narrow, and can close."], "structure": {"origin_choice": 2, "cell": {"a": 5.589, "b": 13.998, "c": 24.602}, "sites": [["Cs", "16g", 0.125, 0.125, 0.4475], ["Cu", "8a", 0.125, 0.125, 0.125], ["Nb", "8b", 0.125, 0.125, 0.625], ["S", "32h", 0.1205, 0.2819, 0.9274]], "relaxed_in": "r²SCAN+rVV10", "starting_structure": "a calculated one, made by putting other elements into a structure from the Materials Project or the Crystallography Open Database and relaxing it with the learned potential PET-OMat"}, "values": {"mean_charges_e": {"Cs": 0.83, "Cu": 0.48, "Nb": 1.85, "S": -0.99}, "mean_basin_volumes_Å3": {"Cs": 38.2, "Cu": 13.8, "Nb": 14.0, "S": 34.0}}, "ground_state": {"method": "r²SCAN+rVV10", "program": "our DFT code", "energy_above_hull_meV_per_atom": 0, "magnetic_order": "none"}, "run_times": {"this_property": ["Our DFT code, r²SCAN+rVV10 single point with Bader charges (16 atoms, 80 k-points): 25 s on 16 vCPUs (Intel Xeon)."]}}